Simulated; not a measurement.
{"property": "adsorption energy", "adsorbate": "SF6", "adsorbate_name": "sulfur hexafluoride", "adsorbate_formula": "F6S", "surface": "bare TiN(100)", "series": ["Adsorption of fluorinating gases on bare TiN(100), changing the gas", "Adsorption of compounds of S on bare TiN(100), changing the ligands", "Adsorption of the compounds MF6 on bare TiN(100), changing the central atom M", "Adsorption of SF6 on the metals, nitrides and oxides that meet in selective deposition, changing the surface"], "definition": "The energy of the slab with one adsorbate, less those of the relaxed clean slab and the free adsorbate, so that a negative one means binding. It has no zero-point, thermal or spin–orbit term.", "method": "Plane-wave PAW DFT, with a dipole correction and Gaussian smearing of 0.2 eV, extrapolated to none. r²SCAN+rVV10 relaxed the slabs at a cutoff of 570 eV with a shifted 2×2 mesh, and their energies are single points with a Γ-centred 3×3 mesh. rev-vdW-DF2 and vdW-DF2 each relaxed the lowest structure and its references again, with no search of its own (so a looser form may be lower in it) and with the slab scaled to its own lattice, at 510 eV (570 for vdW-DF2). The free adsorbate is in a box, at Γ with 0.01 eV of smearing. The DFT code's cutoffs are the middle of a smooth edge, and its single points have its search for lower electronic states. The slab's runs have no spin.", "slab": "The slab was cut from the bulk crystal, with 4 atomic layers. The lowest 2 are held at the bulk's places. Its cell has 52 Ti and 52 N, and one adsorbate on one side, which is 0.86 per nm².", "search": "The learned potential PET-MAD with D3 and another learned potential proposed poses from 240 starts and 48 further moves. DFT took a few steps in 9 trials, and went on to relax 3. The search was for the whole molecule, and didn't look for its reactions, whose products may lie much lower. Starts were put in contact, so a barrier may lie between the gas and a structure here.", "known_errors": "Against 5 measured energies of small molecules on RuO₂, IrO₂ and TiN, r²SCAN+rVV10 failed our check. It missed them by 0.47 eV on average (41% of their mean), mostly binding too strongly. The other methods' errors in the energies were 31% in rev-vdW-DF2, 17% in vdW-DF2 and 36% in RPBE. None of those adsorbates split or took the slab's atoms. Against the RPA on its own structures, on Cu, Ru, Mo and TiN, r²SCAN+rVV10 bound molecules more strongly by 0.42 eV on average (44%, in 38 cases), and atoms and radicals by 0.45 eV (12%, in 17). rev-vdW-DF2 did so by 21% and 13%. In 70 random cases, two searches that were at least as thorough as this one differed by over 0.05 eV in five (by up to 1.2 eV, or about 50%), and in a sixth only one of them found a minimum with the molecule whole. So a lower structure is missed in a few per cent or more. In 25 cases, 1.3 to 2 times the area moved the energy by 0.02 eV on average (1%), and 0.19 at most. On ten metallic faces two more held layers moved CO's and O's energies by 0.06 eV on average (2%), and by 0.13 at most. ", "outcome": "No start stayed whole when DFT relaxed it, even one that began with no bond to the surface, so there is no value for the whole adsorbate. The rest is for the lowest product of those starts or of the same at other sites, which needn't be the lowest that there is.", "energy_of_that_product_eV": {"r²SCAN+rVV10": -8.02, "rev-vdW-DF2": -7.71, "vdW-DF2": -10.02}, "agreement": "The 3 functionals agree on the sign. They span 2.31 eV, or 29% of r²SCAN+rVV10's value.", "in_r²SCAN+rVV10": {"geometry": {"about": "A bond here is a distance within 0.4 Å of the sum of two covalent radii, or 0.3 Å with H.", "binding": "It is split into F2S (with no bond to the surface) and 4 × F (bonded to the surface's Ti). Within the adsorbate 4 S–F bonds opened.", "bonds_to_the_surface": {"adsorbate F (which had bonds to 1 S) to surface Ti (which had 5 N among its neighbours)": {"ang": [1.79, 1.79, 1.79, 1.79], "bond_index_ICOBI": [0.86, 0.86, 0.86, 0.86]}}, "height_of_its_lowest_F_over_the_outermost_N_and_Ti_ang": 2.0, "its_most_changed_bonds_free_and_adsorbed_ang": {"S–F": [[1.574, 1.608], [1.574, 1.607]]}, "largest_move_in_the_slab_but_for_H_ang": {"Ti": 0.31}, "shortest_distance_to_its_periodic_images_ang": 6.49}, "rVV10's_term_within_the_whole_eV": -0.21, "bader_charges_e": {"net_on_the_adsorbate's_atoms": -2.57, "at_its_closest_bonds_before_and_after": {"adsorbate F (which had bonds to 1 S)": [-0.69, -0.65], "surface Ti (which had 5 N among its neighbours)": [1.84, 2.08]}}, "dipole_of_the_free_adsorbate_debye": 0.0, "work_function_clean_and_covered_eV": [2.78, 5.12], "d_band_centre_of_the_clean_site_from_the_fermi_level_eV": {"Ti": 0.83}, "other_relaxed_structures": [{"binding": "It is split into F4S (bonded to the surface's Ti) and 2 × F (bonded to the surface's Ti). Within the adsorbate 2 S–F bonds opened.", "energy_from_the_same_zero_eV": -5.77}], "structure": {"about": "In Å, from the slab's nearest atom, with z along the outward normal.", "cell_ang": [[10.77, 0.0, 0.0], [0.0, 10.77, 0.0], [0.0, 0.0, 27.0]], "adsorbate": ["S -0.41 2.08 3.99", "F -0.82 4.24 1.78", "F -2.57 1.61 1.79", "F 0.27 3.08 5.05", "F -0.01 -0.09 1.78", "F 1.73 2.55 1.79", "F -1.10 1.08 5.05"], "nearest_atoms_of_the_slab": ["Ti 0.00 0.00 0.00", "Ti -0.83 4.16 0.00", "Ti 1.66 2.49 0.00", "Ti -2.49 1.66 0.00", "N 0.42 -2.08 -0.22", "N -1.25 6.24 -0.22", "N -4.58 1.25 -0.22", "N 3.74 2.91 -0.22", "N -2.08 -0.42 -0.23", "N 1.25 4.58 -0.23", "N 2.08 0.42 -0.22", "N -2.91 3.74 -0.22", "N -0.42 2.08 -0.22", "Ti 0.83 6.63 -0.32", "Ti -1.66 -2.47 -0.32", "Ti -4.15 -0.82 -0.31", "Ti 3.32 4.98 -0.31", "Ti 2.49 -1.66 -0.31", "Ti -3.32 5.82 -0.31", "Ti -4.97 3.32 -0.32", "Ti 4.14 0.83 -0.32"]}}, "as_the_other_functionals_relaxed_it": {"rev-vdW-DF2": {"lattice_longer_by_percent": 0.1, "bond_from_its_F_to_Ti_ang": 1.8}, "vdW-DF2": {"lattice_longer_by_percent": 2.5, "bond_from_its_F_to_Ti_ang": 1.82}}, "orbital_levels_from_the_vacuum_eV": {"about": "An empty level within 1.2 eV of the vacuum is left out.", "r²SCAN+rVV10": {"free_adsorbate": {"highest_filled": -10.69, "lowest_empty": -2.46}}}, "runs_below": "They are those on the slab with its adsorbate, and any that ran out of memory. The references' had like inputs, and are left out with their warnings. The first steps were stopped after six on purpose, which the DFT code can call a failure.", "run_times": ["relaxations with a learned potential, and not DFT (111 atoms): 24 s on one shared H100.", "search for poses with the learned potential PET-MAD-S 1.6.0 and D3 (111 atoms): 1,212 s on 16 vCPUs (AMD EPYC).", "r²SCAN+rVV10 first steps from several poses in the DFT code, 2 runs (111 atoms): 1,124 to 1,295 s each on 8 vCPUs (AMD EPYC).", "r²SCAN+rVV10 relaxation, 3 runs (111 atoms): 377 to 746 s each on 8 vCPUs (AMD EPYC).", "r²SCAN+rVV10 single point, 2 runs (111 atoms): 314 to 682 s each on 16 vCPUs (AMD EPYC).", "run in the DFT code that needed more memory: 362 s on 8 vCPUs (AMD EPYC).", "rev-vdW-DF2 relaxation (111 atoms): 246 s on 8 vCPUs (AMD EPYC).", "rev-vdW-DF2 single point (111 atoms): 105 s on 16 vCPUs (AMD EPYC).", "vdW-DF2 relaxation (111 atoms): 476 s on 8 vCPUs (Intel Xeon).", "vdW-DF2 single point (111 atoms): 74 s on 16 vCPUs (AMD EPYC)."]}